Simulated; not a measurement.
{"formula": "AgCoInF6", "space_group": "P-31c", "property": "effective masses", "method": {"name": "r²SCAN+U without spin–orbit coupling or phonons, as the bare bands' conductivity masses, averaged over each edge's carriers at 300 K", "program": "The DFT code and BoltzTraP2 26.3.1"}, "notes": ["A carrier's mass is the harmonic mean over directions.", "The distance to the next band is the least at one k-point, among the states within 0.1 eV of the edge.", "A density-of-states mass is that of one band with both spins which would hold as many carriers.", "Spin–orbit coupling on its heavy atoms can change the masses markedly.", "Spin–orbit coupling splits a degenerate valence top, and can make the holes' density-of-states mass lighter.", "The moments are held in their order, which a real crystal may have lost at 300 K. Another order, even of nearly the same energy, can halve or double a heavy mass.", "These masses can depend strongly on the U, and with the same U two codes differed by a quarter in one of our tests. Real carriers in such a crystal may hop as small polarons, which are left out.", "The remaining notes are on the crystal's structure and ground state.", "In our tests on five chlorides and bromides, the gap in r²SCAN with a U was up to 1.5 eV too narrow. We have tested no fluoride, whose gap may be several eV too narrow.", "r²SCAN+U can choose the wrong magnetic order, or give one to a crystal that really has none."], "caution": "Some of these results are doubtful; see the notes after them.", "values": {"electron_mass_mₑ": 0.52, "electron_masses_by_direction_mₑ": {"in the ab plane": 0.5, "along c": 0.56}, "electron_density_of_states_mass_mₑ": 0.34, "effective_density_of_conduction_states_at_300_K_per_cm3": 5e+18, "conduction_bottom_at": "Γ", "distance_to_the_next_conduction_band_of_its_spin_eV": 1.16, "distance_to_the_conduction_bottom_of_the_other_spin_eV": 0.07, "hole_mass_mₑ": 7.1, "hole_masses_by_direction_mₑ": {"in the ab plane": 9.9, "along c": 4.5}, "hole_density_of_states_mass_mₑ": 14, "effective_density_of_valence_states_at_300_K_per_cm3": 1.3e+21, "valence_top_at": "Γ", "distance_to_the_next_valence_band_of_its_spin_eV": 0.0, "distance_to_the_valence_top_of_the_other_spin_eV": 0.02}, "structure": {"cell": {"a": 5.545, "c": 9.928}, "sites": [["Ag", "2b", 0, 0, 0], ["Co", "2c", "1/3", "2/3", 0.25], ["In", "2d", "2/3", "1/3", 0.25], ["F", "12i", 0.0051, 0.3668, 0.1417]], "relaxed_in": "r²SCAN+U (U = 2.3 eV on Co)", "starting_structure": "a calculated one from the Alexandria database"}, "ground_state": {"method": "r²SCAN+U", "program": "dft", "energy_above_hull_meV_per_atom": 43, "magnetic_order": "ferromagnetic", "kind_of_order_is_decided_in_this_method": false}, "notes_on_the_results": {"notes": ["Two bands of one spin meet at the valence top.", "The remaining notes are on the crystal's structure and ground state.", "The magnetic order is undecided, since the lowest states are too close to rank with confidence."], "on_the_method": {"known_error": "We have no test on magnets or on bands as narrow as its holes', whose masses depend strongly on the functional and the U, and whose real carriers often hop as small polarons."}}, "run_times": {"this_property": ["r²SCAN+U single point with band energies, 5 runs (18 atoms, 196 k-points, spin-polarised): from 19 s (bands at 40 k-points) to 50 s (bands at 320 k-points) on 16 vCPUs (AMD EPYC), summing to 2.9 min.", "BoltzTraP2, band interpolation and Boltzmann transport (18 atoms, 10 bands, 382 irreducible k-points): 11 s on 4 vCPUs (AMD EPYC).", "Together these used 46 vCPU-minutes."]}}